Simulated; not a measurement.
{"formula": "La3Ru", "space_group": "Pnma", "property": "electric field gradients and quadrupole couplings", "method": {"name": "r²SCAN", "program": "dft", "known_error": "In our tests on 74 crystals, 83 quadrupole couplings of various elements lay typically 10% from the measured ones, and within 25% four times in five, though small ones can be far off."}, "notes": ["The gradients are for atoms at rest. Vzz is the tensor's principal value of largest size. A coupling is the size of eQVzz/h, for the isotope's tabulated quadrupole moment Q (Stone, IAEA, INDC(NDS)-0833, 2021). A site's number counts its element's sites in the structure's order."], "caution": "Some of these results are doubtful; see the notes after them.", "structure": {"cell": {"a": 7.256, "b": 10.032, "c": 6.846}, "sites": [["La", "4c", 0.0735, 0.25, 0.1301], ["La", "8d", 0.1567, 0.0652, 0.672], ["Ru", "4c", 0.3733, 0.25, 0.9517]], "relaxed_in": "r²SCAN", "starting_structure": "a calculated one from the Materials Project"}, "values": {"sites": {"La1": {"Vzz_1e21_V_per_m2": -12.0, "asymmetry": 0.42, "Vzz_axis": "at 78° to its shortest bond (to Ru)", "isotope": "139La", "quadrupole_coupling_size_MHz": 59.7, "highest_NQR_line_MHz": 12.6}, "La2": {"Vzz_1e21_V_per_m2": -6.63, "asymmetry": 0.91, "Vzz_axis": "at 72° to its shortest bond (to Ru)", "isotope": "139La", "quadrupole_coupling_size_MHz": 33.0, "highest_NQR_line_MHz": 6.44}, "Ru": {"Vzz_1e21_V_per_m2": 13.8, "asymmetry": 0.38, "isotope": "101Ru", "quadrupole_coupling_size_MHz": 154, "highest_NQR_line_MHz": 44.9}}}, "ground_state": {"method": "r²SCAN", "program": "dft", "energy_above_hull_meV_per_atom": 25, "magnetic_order": "none", "kind_of_order_is_decided_in_this_method": false}, "notes_on_the_results": {"notes": ["At Ru, a coarser mesh of k-points may change the gradient by up to a quarter, or by 0.04 × 10²¹ V/m² where it is small.", "Where the asymmetry is near 1, Vzz's sign and axis say little."]}, "run_times": {"this_property": ["r²SCAN single point with electric field gradients, 2 runs (16 atoms): 17 s (200 k-points) and 18 s (392 k-points) on 16 vCPUs (AMD EPYC)."]}}